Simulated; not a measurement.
{"formula": "Ti3Ta", "space_group": "Cmcm", "property": "electric field gradients and quadrupole couplings", "method": {"name": "r²SCAN", "program": "dft", "known_error": "In our tests on 74 crystals, 83 quadrupole couplings of various elements lay typically 10% from the measured ones, and within 25% four times in five, though small ones can be far off."}, "notes": ["The gradients are for atoms at rest. Vzz is the tensor's principal value of largest size. A coupling is the size of eQVzz/h, for the isotope's tabulated quadrupole moment Q (Stone, IAEA, INDC(NDS)-0833, 2021). A site's number counts its element's sites in the structure's order.", "Spin–orbit coupling is left out, which can move the gradients at and beside Ta. In our tests it moved some heavy elements' by next to nothing, and Bi's in Bi₂Se₃ by over half."], "caution": "Some of these results are doubtful; see the notes after them.", "values": {"sites": {"Ti1": {"Vzz_1e21_V_per_m2": 2.03, "asymmetry": 0.14, "Vzz_axis": "along c", "isotope": "49Ti", "quadrupole_coupling_size_MHz": 12.1, "highest_NQR_line_MHz": 2.59}, "Ti2": {"Vzz_1e21_V_per_m2": -1.94, "asymmetry": 0.22, "Vzz_axis": "towards a neighbouring Ta", "isotope": "49Ti", "quadrupole_coupling_size_MHz": 11.6, "highest_NQR_line_MHz": 2.47}, "Ta": {"Vzz_1e21_V_per_m2": 7.34, "asymmetry": 0.99, "isotope": "181Ta", "quadrupole_coupling_size_MHz": 563, "highest_NQR_line_MHz": 108}}}, "structure": {"cell": {"a": 5.634, "b": 10.514, "c": 4.722}, "sites": [["Ti", "4c", 0, 0.0667, 0.25], ["Ti", "8g", 0.2496, 0.3188, 0.25], ["Ta", "4c", 0, 0.5714, 0.25]], "relaxed_in": "r²SCAN", "starting_structure": "a calculated one from the Open Quantum Materials Database"}, "ground_state": {"method": "r²SCAN", "program": "dft", "energy_above_hull_meV_per_atom": 86, "magnetic_order": "none"}, "notes_on_the_results": {"notes": ["At Ta, a coarser mesh of k-points may change the gradient by up to a quarter, or by 0.04 × 10²¹ V/m² where it is small.", "Where the asymmetry is near 1, Vzz's sign and axis say little."]}, "run_times": {"this_property": ["r²SCAN single point with electric field gradients, 2 runs (8 atoms): 12 s (1,296 k-points) and 26 s (2,816 k-points) on 16 vCPUs (Intel Xeon)."]}}